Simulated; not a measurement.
{"formula": "La3Cu4Zn2", "space_group": "C2/m", "property": "electric field gradients and quadrupole couplings", "method": {"name": "r²SCAN", "program": "dft", "known_error": "In our tests on 74 crystals, 83 quadrupole couplings of various elements lay typically 10% from the measured ones, and within 25% four times in five, though small ones can be far off."}, "notes": ["The gradients are for atoms at rest. Vzz is the tensor's principal value of largest size. A coupling is the size of eQVzz/h, for the isotope's tabulated quadrupole moment Q (Stone, IAEA, INDC(NDS)-0833, 2021). A site's number counts its element's sites in the structure's order."], "caution": "Some of these results are doubtful; see the notes after them.", "structure": {"cell": {"a": 10.938, "b": 4.356, "c": 8.507, "beta": 108.61}, "sites": [["La", "2a", 0, 0, 0], ["La", "4i", 0.3393, 0, 0.327], ["Cu", "4i", 0.0623, 0, 0.3964], ["Cu", "4i", 0.2779, 0, 0.9446], ["Zn", "4i", 0.3804, 0, 0.7147]], "relaxed_in": "r²SCAN", "starting_structure": "a calculated one from the Alexandria database"}, "values": {"sites": {"La1": {"Vzz_1e21_V_per_m2": 0.89, "asymmetry": 0.96, "isotope": "139La", "quadrupole_coupling_size_MHz": 4.43, "highest_NQR_line_MHz": 0.856}, "La2": {"Vzz_1e21_V_per_m2": 1.17, "asymmetry": 0.86, "isotope": "139La", "quadrupole_coupling_size_MHz": 5.81, "highest_NQR_line_MHz": 1.15}, "Cu1": {"Vzz_1e21_V_per_m2": 6.25, "asymmetry": 0.19, "Vzz_axis": "at 88° to its shortest bond (to Zn)", "isotope": "63Cu", "quadrupole_coupling_size_MHz": 33.3, "highest_NQR_line_MHz": 16.7}, "Cu2": {"Vzz_1e21_V_per_m2": 6.75, "asymmetry": 0.07, "Vzz_axis": "at 89° to its shortest bond (to Cu)", "isotope": "63Cu", "quadrupole_coupling_size_MHz": 35.9, "highest_NQR_line_MHz": 18.0}, "Zn": {"Vzz_1e21_V_per_m2": 7.74, "asymmetry": 0.03, "isotope": "67Zn", "quadrupole_coupling_size_MHz": 22.8, "highest_NQR_line_MHz": 6.85}}}, "ground_state": {"method": "r²SCAN", "program": "dft", "energy_above_hull_meV_per_atom": 16, "magnetic_order": "none"}, "notes_on_the_results": {"notes": ["By Löwdin's projections, Cu1's d orbitals hold 9.73 electrons, and dxy + dx²−y² − (dxz + dyz)/2 − dz² is −0.01, with z along the axis of Vzz; Cu2's d orbitals hold 9.73 electrons, and dxy + dx²−y² − (dxz + dyz)/2 − dz² is 0.00, with z along the axis of Vzz. These counts move charge from anions to cations, so they compare only between sites with like neighbours, and to about 0.03 electron. A positive imbalance makes Vzz more positive, but uneven p orbitals, which aren't counted, often outweigh it.", "At La1, La2 and Zn, a coarser mesh of k-points may change the gradient by up to a quarter, or by 0.04 × 10²¹ V/m² where it is small.", "Where the asymmetry is near 1, Vzz's sign and axis say little."]}, "run_times": {"this_property": ["r²SCAN single point with electric field gradients, 2 runs (9 atoms): 27 s (960 k-points) and 60 s (2,304 k-points) on 16 vCPUs (AMD EPYC).", "r²SCAN single point (9 atoms, 480 k-points): 22 s on 16 vCPUs (AMD EPYC).", "Together these used 29 vCPU-minutes."]}}